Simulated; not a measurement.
{"formula": "Mn6(PO4)4·H2O", "space_group": "Cc", "property": "Bader charges", "method": {"name": "r²SCAN+U (U = 1.7 eV on Mn), with Bader's analysis of the density", "program": "our DFT code", "known_error": "In our tests on over 100 crystals, our DFT code's and VASP's mean charges of an element differed by 0.01 e in the median, and by about 0.3 e at most, in perchlorates, where our DFT code's match a calculation with all the electrons."}, "notes": ["Sites are numbered by element in the order of the structure's list, and are given only where an element's atoms differ by 0.05 e or more.", "A Bader charge is not an oxidation state: in a salt it's usually smaller, and in an alloy it also counts how the atoms share the space.", "Our own script averages the atoms' charges, and gives any maximum of the density on a bond between two like atoms of a non-metal or metalloid to those atoms.", "The remaining notes are on the crystal's structure and ground state.", "In our tests on oxides of divalent Mn or Ni, the gap in r²SCAN with a U was mostly too narrow, by up to 1.8 eV.", "r²SCAN+U can choose the wrong magnetic order, or give one to a crystal that really has none."], "structure": {"cell": {"a": 9.341, "b": 17.477, "c": 8.159, "beta": 92.68}, "sites": [["Mn", "4a", 0, 0.0841, 0], ["Mn", "4a", 0.03, 0.4147, 0.0353], ["Mn", "4a", 0.2089, 0.1194, 0.3592], ["Mn", "4a", 0.2546, 0.2976, 0.586], ["Mn", "4a", 0.2946, 0.1877, 0.9322], ["Mn", "4a", 0.3569, 0.3724, 0.1222], ["H", "4a", 0.027, 0.4228, 0.3873], ["H", "4a", 0.5106, 0.0749, 0.0751], ["P", "4a", 0.0792, 0.2546, 0.234], ["P", "4a", 0.1769, 0.0506, 0.6697], ["P", "4a", 0.2515, 0.4687, 0.7699], ["P", "4a", 0.4724, 0.2396, 0.2882], ["O", "4a", 0.0589, 0.0835, 0.5496], ["O", "4a", 0.1011, 0.4972, 0.7115], ["O", "4a", 0.1254, 0.1855, 0.1291], ["O", "4a", 0.1369, 0.2587, 0.7881], ["O", "4a", 0.1385, 0.3307, 0.1724], ["O", "4a", 0.1424, 0.2356, 0.407], ["O", "4a", 0.149, 0.0355, 0.1883], ["O", "4a", 0.1774, 0.0893, 0.8389], ["O", "4a", 0.2333, 0.4256, 0.9327], ["O", "4a", 0.3126, 0.412, 0.644], ["O", "4a", 0.3175, 0.0657, 0.584], ["O", "4a", 0.3564, 0.464, 0.2969], ["O", "4a", 0.407, 0.2531, 0.1134], ["O", "4a", 0.4148, 0.2393, 0.7353], ["O", "4a", 0.4156, 0.3072, 0.3901], ["O", "4a", 0.4248, 0.1609, 0.3524], ["O", "4a", 0.4899, 0.1064, 0.9775]], "relaxed_in": "r²SCAN+U (U = 1.7 eV on Mn)", "starting_structure": "a measured one from the Crystallography Open Database"}, "values": {"mean_charges_e": {"Mn": 1.6, "H": 0.62, "P": 3.87, "O": -1.55}, "charges_of_unlike_sites_e": {"O1": -1.57, "O2": -1.56, "O3": -1.57, "O4": -1.56, "O5": -1.57, "O6": -1.56, "O7": -1.56, "O8": -1.57, "O9": -1.57, "O10": -1.56, "O11": -1.57, "O12": -1.57, "O13": -1.56, "O14": -1.57, "O15": -1.57, "O16": -1.57, "O17": -1.26}, "mean_basin_volumes_Å3": {"Mn": 10.9, "H": 2.0, "P": 2.8, "O": 14.8}}, "ground_state": {"method": "r²SCAN+U", "program": "our DFT code", "energy_above_hull_meV_per_atom": 0, "magnetic_order": "antiferromagnetic"}, "run_times": {"this_property": ["Our DFT code, r²SCAN+U single point with Bader charges (58 atoms, 64 k-points, spin-polarised): 10 min on 16 vCPUs (Intel Xeon)."]}}